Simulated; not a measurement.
{"material": "amorphous Al₇₂Zr₂₈ oxynitride with 11% N", "family": "amorphous high-κ oxides", "design": {"base": "Al", "second": "Zr", "second_percent": 28, "third": null, "third_percent": 0, "fourth": null, "fourth_percent": 0, "nitrogen": 11}, "nominal_atomic_percent": {"Al": 28.19, "N": 6.69, "O": 54.16, "Zr": 10.96}, "method": "One cell of this glass, which learned potentials quenched from the melt and DFT then relaxed. One cell's values scatter about the glass's. Springs kept the hot anions from pairing. So fast a quench leaves more disorder than a real glass has, and the composition may really crystallise or unmix. VASP then calculated the cells in r²SCAN+rVV10 at one k-point, without spin. A cell counts as relaxed if no force is over 0.15 eV/Å. A learned potential proposes how the ions follow a strain or a field, and directions in which it slides are pinned. That can leave one cell's modulus a fifth too high. The moduli are Voigt's averages, an upper bound. Neighbours are counted within 1.32 times the cation's usual distance to its three nearest anions, and their means are over the cations. The mean bond length averages each kind of bond's median. The formation energy is from the elements' crystals and molecules, whose runs had their own cutoff and k-meshes, with no correction. The electrons' responses are plain r²SCAN's. The spectrum is of independent electrons on a finer mesh, with the empty bands raised by HSE06's shift. Tauc's line is fitted where α is 30,000 to 200,000 per cm, and no gap is given where it ends well below the cells' lowest transitions. The index is at 633 nm, from ε∞ in a finite field, with that spectrum's dispersion.", "check_against_measurements": {"summary": "Against measurements on dense films and bulk glasses of oxides and oxynitrides, this method's mean error, and its root-mean-square error in a change, were: density 1% low and 5% (45 cases); Young's modulus 18% low and 21% (29 cases); index 1% high and 3% (34 cases); dielectric constant κ 3% low and 37% (76 cases); Tauc gap 13% low and 23% (31 cases, and 1 with no value). Over amorphous materials of all sorts, they were 1% high and 2% for 50 bond lengths, and 1% high and 13% for 53 coordination numbers. No formation energy or thermal conductivity was compared.", "properties": {"density": {"bar": "met", "least_change_taken_as_resolved": "12%"}, "Young's modulus": {"bar": "missed, with an error in a change of 21% (23% among films), against a bar of 11% and 64% for predicting no change", "least_change_taken_as_resolved": "26%"}, "refractive index": {"bar": "missed, with an error in a change of 4.1% among films, against a bar of 3.5% and 19% for predicting no change", "least_change_taken_as_resolved": "7%"}, "dielectric constant κ": {"bar": "missed, with an error in a change of 37% (45% among films), against a bar of 15% and 90% for predicting no change", "least_change_taken_as_resolved": "57%"}, "Tauc gap": {"bar": "missed, with an error in a change of 23%, against a bar of 9% and 39% for predicting no change", "least_change_taken_as_resolved": "26%"}, "mean bond length": {"bar": "missed, with an error in a change of 2.7% among films, against a bar of 2% and 22% for predicting no change", "least_change_taken_as_resolved": "4%"}, "mean coordination number": {"bar": "missed, with an error in a change of 13% (15% among films), against a bar of 10% and 69% for predicting no change", "least_change_taken_as_resolved": "17%"}}}, "atoms_in_the_cell": {"Al": 28, "N": 6, "O": 55, "Zr": 11}, "density_g_per_cm3": 3.86, "youngs_modulus_gpa": 147.13, "mean_coordination": 4.923, "mean_bond_length_angstrom": 1.914, "formation_energy_ev_per_atom": -3.131, "static_dielectric_constant": 12.446, "refractive_index": 1.889, "tauc_gap_ev": 4.726, "bulk_modulus_gpa": 116.667, "shear_modulus_gpa": 57.035, "electronic_dielectric_constant": 3.469, "hse06_gap_between_levels_at_gamma_ev": 4.694, "failures": [], "structure_from_the_learned_potential": {"cubic_cell_side_angstrom": 10.549, "positions_angstrom": {"Al": [[9.889, 4.796, 1.153], [8.208, 0.961, 10.447], [8.247, 6.288, 9.519], [7.65, 4.834, 7.456], [5.691, 3.277, 6.108], [4.982, 0.422, 2.252], [5.688, 10.197, 5.068], [8.079, 7.607, 6.172], [3.602, 2.189, 4.269], [3.285, 10.313, 6.311], [7.451, 0.31, 3.106], [9.093, 3.372, 3.89], [10.193, 2.757, 9.367], [0.603, 8.253, 9.908], [3.645, 4.725, 1.414], [8.314, 8.936, 0.616], [0.711, 9.631, 1.742], [5.288, 7.918, 3.206], [5.211, 0.984, 9.746], [10.434, 4.15, 6.843], [4.704, 7.471, 6.093], [10.098, 1.901, 2.005], [0.79, 5.65, 9.133], [7.036, 5.776, 4.453], [2.731, 7.321, 3.17], [7.335, 6.615, 1.453], [3.62, 8.986, 0.511], [6.107, 3.25, 3.044]], "N": [[10.286, 3.618, 2.523], [7.531, 0.044, 5.073], [7.18, 7.557, 10.4], [4.141, 2.512, 9.79], [4.391, 0.114, 0.574], [5.797, 9.686, 3.279]], "O": [[9.97, 6.773, 9.694], [2.45, 3.45, 1.393], [2.39, 4.79, 8.748], [6.713, 1.917, 10.172], [8.193, 6.515, 7.619], [0.577, 8.989, 8.271], [9.963, 9.615, 3.133], [9.318, 2.222, 0.477], [4.021, 7.45, 4.399], [8.636, 6.458, 4.696], [6.391, 7.3, 5.311], [5.374, 6.972, 7.733], [2.225, 3.175, 4.53], [8.011, 10.526, 1.449], [1.741, 9.562, 5.921], [4.727, 9.252, 6.264], [2.696, 0.825, 7.588], [3.576, 1.368, 2.727], [7.531, 9.012, 7.193], [0.047, 6.066, 2.176], [10.076, 9.111, 0.478], [4.369, 5.374, 10.465], [1.916, 9.394, 0.34], [0.461, 5.786, 7.318], [0.772, 2.871, 7.693], [0.931, 0.856, 1.87], [9.738, 8.411, 5.614], [9.042, 3.871, 7.873], [7.517, 4.12, 3.608], [5.066, 3.209, 4.438], [9.255, 1.244, 8.858], [4.264, 3.559, 7.022], [3.973, 7.99, 1.94], [10.143, 3.991, 5.14], [1.18, 6.557, 4.612], [1.869, 7.016, 9.657], [6.712, 4.729, 5.978], [3.024, 7.126, 6.884], [6.788, 2.153, 6.861], [6.895, 4.886, 9.044], [6.25, 6.417, 2.851], [2.856, 5.623, 2.682], [8.404, 7.823, 2.145], [9.027, 1.567, 3.475], [4.235, 0.844, 5.249], [5.729, 0.065, 8.362], [6.325, 1.599, 2.61], [7.795, 9.954, 9.622], [5.278, 3.967, 1.71], [8.205, 5.246, 0.727], [0.084, 4.325, 10.135], [4.302, 8.276, 9.621], [1.24, 1.641, 9.722], [1.398, 8.351, 2.773], [9.867, 0.752, 6.605]], "Zr": [[6.241, 8.597, 8.792], [5.769, 3.766, 10.243], [2.624, 1.587, 0.77], [9.996, 7.5, 3.437], [3.679, 6.468, 8.834], [7.738, 0.546, 7.486], [9.535, 10.364, 4.922], [2.864, 2.929, 8.192], [1.237, 4.584, 3.598], [1.129, 7.613, 6.427], [0.719, 0.422, 8.009]]}}, "structure_relaxed_by_dft": {"cubic_cell_side_angstrom": 10.541, "positions_angstrom": {"Al": [[9.876, 4.787, 1.149], [8.19, 0.973, 10.446], [8.242, 6.291, 9.49], [7.661, 4.793, 7.445], [5.682, 3.287, 6.098], [4.985, 0.409, 2.26], [5.694, 10.178, 5.07], [8.085, 7.593, 6.168], [3.597, 2.177, 4.273], [3.288, 10.295, 6.305], [7.459, 0.299, 3.116], [9.086, 3.373, 3.891], [10.153, 2.784, 9.343], [0.602, 8.249, 9.891], [3.644, 4.725, 1.422], [8.295, 8.934, 0.606], [0.695, 9.635, 1.73], [5.266, 7.913, 3.196], [5.203, 0.992, 9.737], [10.446, 4.141, 6.834], [4.707, 7.457, 6.092], [10.074, 1.895, 1.998], [0.794, 5.652, 9.127], [7.034, 5.779, 4.444], [2.695, 7.314, 3.208], [7.32, 6.605, 1.442], [3.601, 8.98, 0.51], [6.103, 3.244, 3.044]], "N": [[10.273, 3.61, 2.519], [7.532, 0.049, 5.108], [7.165, 7.552, 10.38], [4.124, 2.513, 9.79], [4.395, 0.109, 0.572], [5.814, 9.669, 3.283]], "O": [[9.963, 6.778, 9.676], [2.437, 3.455, 1.429], [2.391, 4.782, 8.752], [6.697, 1.925, 10.176], [8.211, 6.476, 7.597], [0.588, 8.983, 8.249], [9.927, 9.607, 3.124], [9.302, 2.242, 0.469], [4.018, 7.444, 4.404], [8.642, 6.453, 4.676], [6.398, 7.291, 5.32], [5.381, 6.963, 7.732], [2.212, 3.155, 4.54], [8.016, 10.53, 1.45], [1.781, 9.507, 5.857], [4.732, 9.238, 6.272], [2.68, 0.806, 7.583], [3.574, 1.353, 2.733], [7.537, 8.988, 7.205], [0.054, 6.055, 2.162], [10.058, 9.116, 0.454], [4.371, 5.37, 10.467], [1.902, 9.399, 0.323], [0.477, 5.771, 7.31], [0.779, 2.849, 7.674], [0.92, 0.859, 1.872], [9.727, 8.412, 5.61], [9.068, 3.852, 7.902], [7.513, 4.123, 3.596], [5.052, 3.212, 4.434], [9.239, 1.238, 8.857], [4.27, 3.586, 7.028], [3.944, 7.999, 1.949], [10.129, 3.989, 5.139], [1.213, 6.57, 4.581], [1.872, 7.015, 9.653], [6.722, 4.723, 5.965], [3.029, 7.105, 6.88], [6.804, 2.197, 6.871], [6.902, 4.873, 9.027], [6.24, 6.417, 2.847], [2.859, 5.63, 2.682], [8.395, 7.813, 2.12], [9.014, 1.567, 3.48], [4.246, 0.845, 5.26], [5.725, 0.088, 8.34], [6.324, 1.59, 2.629], [7.756, 9.96, 9.629], [5.263, 3.946, 1.711], [8.193, 5.237, 0.72], [0.092, 4.331, 10.131], [4.292, 8.272, 9.613], [1.23, 1.663, 9.73], [1.38, 8.356, 2.755], [9.883, 0.734, 6.617]], "Zr": [[6.218, 8.607, 8.786], [5.766, 3.779, 10.238], [2.632, 1.59, 0.782], [9.984, 7.497, 3.415], [3.683, 6.457, 8.819], [7.724, 0.549, 7.472], [9.537, 10.372, 4.923], [2.862, 2.926, 8.18], [1.251, 4.569, 3.569], [1.137, 7.619, 6.413], [0.708, 0.44, 8.063]]}}, "run_times": ["melt and quench on the learned potential PET-MAD-S 1.6 (with VASP's single points, to correct its pressure), 6 runs (97 to 102 atoms): 4,695 to 5,170 s each on 4 vCPUs (Intel Xeon).", "r²SCAN+rVV10 relaxation in VASP, 6 runs (97 to 102 atoms): 161 to 334 s each on 16 vCPUs (AMD EPYC, Intel Xeon).", "r²SCAN response to a field in VASP, 4 runs (97 to 102 atoms): 630 to 1,302 s each on 16 vCPUs (AMD EPYC).", "r²SCAN+rVV10 force constants in VASP, 4 runs (97 to 102 atoms): 413 to 634 s each on 16 vCPUs (AMD EPYC, Intel Xeon).", "r²SCAN+rVV10 elastic constants in VASP, 6 runs (97 to 102 atoms): 449 to 1,032 s each on 16 vCPUs (AMD EPYC).", "HSE06 levels in VASP, 4 runs (97 to 102 atoms): 142 to 174 s each on 16 vCPUs (AMD EPYC).", "r²SCAN optical spectrum in VASP, 4 runs (97 to 102 atoms): 457 to 617 s each on 16 vCPUs (AMD EPYC)."]}